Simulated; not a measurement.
{"formula": "Ti6Fe5Ir", "space_group": "Cmmm", "property": "magnetic ordering temperature, exchange couplings and magnons", "method": {"name": "r²SCAN linear response, with a classical Monte Carlo", "program": "The DFT code and UppASD 6.0.2"}, "notes": ["The spins are turned slightly, with all the electrons free to relax, and the energy is mapped on E = −Σ J e·e over pairs of unit vectors, so a positive J favours parallel spins.", "The Curie–Weiss temperature is much rougher than an ordering temperature, and can have the wrong sign where couplings compete.", "A coupling's neighbours are the number of such pairs that an atom of its first site has, on average.", "An element's sites are numbered as they come in the structure.", "The values leave out spin–orbit coupling.", "The remaining notes are on the crystal's structure and ground state.", "r²SCAN puts the magnetic metals Cr, Fe and Co too low in energy beside many of their compounds, so one that has been made can seem unstable, most of all where that element is among its competing phases.", "r²SCAN can give a metal moments that are too large, or that the real one lacks, and can choose the wrong order."], "caution": "Some of these results are doubtful; see the notes after them.", "structure": {"cell": {"a": 4.239, "b": 12.7, "c": 5.993}, "sites": [["Ti", "4k", 0, 0, 0.2418], ["Ti", "8n", 0, 0.3299, 0.247], ["Fe", "2b", 0.5, 0, 0], ["Fe", "4i", 0, 0.1662, 0], ["Fe", "4j", 0, 0.1665, 0.5], ["Ir", "2c", 0.5, 0, 0.5]], "relaxed_in": "r²SCAN", "starting_structure": "a calculated one from the Alexandria database"}, "values": {"curie_temperature_K": 653, "mean_field_temperature_K": 789, "curie_weiss_temperature_K": 771, "model_keeps_the_order": true, "magnon_bandwidth_meV": 506, "mean_spins_by_hirshfeld_partitioning_μB": {"Fe1": 1.27, "Fe2": 1.19, "Fe3": 1.28}, "chief_couplings": [{"pair": "Fe1–Fe2", "distance_Å": 2.99, "neighbours": 4, "J_meV": 24.4}, {"pair": "Fe2–Fe3", "distance_Å": 3.0, "neighbours": 2, "J_meV": 24.9}, {"pair": "Fe2–Fe3", "distance_Å": 4.24, "neighbours": 4, "J_meV": 2.4}, {"pair": "Fe3–Fe3", "distance_Å": 3.0, "neighbours": 2, "J_meV": 24.2}, {"pair": "Fe3–Fe3", "distance_Å": 5.99, "neighbours": 4, "J_meV": 9.7}, {"pair": "Fe2–Fe2", "distance_Å": 3.0, "neighbours": 2, "J_meV": 25.6}, {"pair": "Fe1–Fe1", "distance_Å": 5.99, "neighbours": 2, "J_meV": 10.7}]}, "ground_state": {"method": "r²SCAN", "program": "dft", "energy_above_hull_meV_per_atom": 4, "magnetic_order": "ferrimagnetic"}, "notes_on_the_results": {"notes": ["In this calculation it is a metal. The moments on Ti1 (0.73 μB) and Ti2 (0.80 μB) count as induced, and not as spins. Induced moments are by Hirshfeld's partitioning. The spins of Fe1, Fe2 and Fe3 are given the atoms' own moments, by Hirshfeld's partitioning, since the DFT code's figure for the moment that turns with each is much smaller, or of the other sign. The magnons depend on that choice, and are rough.", "All of one atom's couplings add up to: Fe1 +187, Fe2 +230, Fe3 +180 meV. The model fades them out between 12 and 24 Å, and each sum is of the faded ones, though the chief couplings are given whole. Couplings that aren't listed change these sums markedly.", "In the model this order is stable against every small turn, so no spiral, canting or other order lies lower.", "Pairs with the small moments of Fe2 carry 71% of the couplings. Such moments change their size as they turn, which the model leaves out, so the temperatures are rough.", "The magnons are from linear spin-wave theory without anisotropy, and the stiffness D of ħω = Dq² is 4330 meV Å². That is an exchange stiffness A of 16 pJ/m. The stiffness is for the crystal's own net moment, which is 0.24 times the sum of the model's spins. With the two so far apart, neither stiffness is given as a value. The higher magnons would be broadened by the electrons' spin flips.", "The response is on a k-mesh of 576 points, with a smearing of 0.1 eV.", "A metal's distant couplings converge slowly. In our test on 142 metals of up to 16 atoms, by the force theorem, a k-mesh 1.5 times as fine, with the couplings faded out by 36 Å, changed the mean-field temperature by a median 1%. It changed those stiffnesses and magnon speeds that we would give as values by a median 3%, and one in ten by over 14%, and it reversed the order's stability against small turns in 9 of the metals."]}, "run_times": {"this_property": ["r²SCAN single point (12 atoms, 120 k-points, spin-polarised, light settings): 20 s on 4 vCPUs (Intel Xeon).", "r²SCAN single point with exchange couplings (12 atoms, 576 k-points, spin-polarised): 7.1 min on 16 vCPUs (Intel Xeon).", "UppASD, classical Heisenberg Monte Carlo temperature scan with the model's ground state and spin waves (5 spins and 4,388 couplings per cell, supercells of some thousands of spins): 7.2 min on 4 vCPUs (AMD EPYC).", "Together these used 2.4 vCPU-hours."]}}